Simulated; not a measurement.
{"formula": "KEuFeH6", "space_group": "F-43m", "property": "orbital make-up of the electronic states", "method": {"name": "r²SCAN, with Löwdin's projections of the states", "program": "our DFT code", "known_error": "In our tests on 61 crystals, our DFT code and VASP agreed within 0.05 eV on a centre and 1 point on a share nine times in ten, but another choice of orbitals often changes a share by 10 to 60% of itself, and typically moves a centre by 0.1 eV, or by 0.3 for an early metal's d and 0.7 for a metal's p."}, "notes": ["Our DFT code projects the states on free atoms' orbitals, made orthogonal by Löwdin's method, and our own script averages over energy, so counts and shares are approximate.", "A shell's centre is the mean energy of the middle 80% of its filled states, over all its element's atoms, and its marks are the means around their 10% and 90% points. Its count includes its share of the bonds, so a formally empty shell has one too.", "Energies are from the valence-band top, and states are counted down to −12 eV, or −17 for K 3p and Eu 5d. A shell may have gaps between its marks, so its centre is a mean and needn't be a level. Weight in a distant band can pull a mark far out, and the centre too.", "The shares of the highest filled and the lowest empty state are means over any states that are degenerate with them. Those within 0.3 eV can differ, since a flatter band nearby can outweigh that state.", "The rest of the states lies in shells that aren't named, such as most elements' outer s, or in no orbital, as between the atoms. Most metals' empty p shells aren't projected on, so their neighbours' counts and shares take in part of that weight.", "The d shell of Eu is wide enough to take in part of the neighbours' states, so its weight in the filled states can be too high.", "These states are calculated without spin–orbit coupling, which would split Eu 4f.", "The remaining notes are on the crystal's structure and ground state.", "r²SCAN can make the volume of a compound of divalent Eu 5% too small.", "r²SCAN puts europium's filled 4f states too high, so the real gap may be much wider than r²SCAN's.", "r²SCAN can choose the wrong magnetic order, or give one to a crystal that really has none.", "r²SCAN puts the magnetic metals Cr, Fe and Co too low in energy beside many of their compounds, so this crystal's energy above the hull may be too high."], "caution": "The crystal's structure or ground state is in some doubt; see the notes after the results.", "values": {"filled_shells": {"K 3p": {"electrons_per_atom": 6.0, "centre_eV": -13.92, "lower_mark_eV": -14.0, "upper_mark_eV": -13.9}, "Eu 5d": {"electrons_per_atom": 1.3, "centre_eV": -3.95, "lower_mark_eV": -6.7, "upper_mark_eV": -2.1}, "Eu 4f": {"electrons_per_atom": 6.8, "centre_eV": -0.15, "lower_mark_eV": -0.3, "upper_mark_eV": 0.0}, "Fe 3d": {"electrons_per_atom": 6.8, "centre_eV": -2.2, "lower_mark_eV": -4.4, "upper_mark_eV": -0.8}, "H 1s": {"electrons_per_atom": 1.2, "centre_eV": -3.96, "lower_mark_eV": -6.2, "upper_mark_eV": -3.1}}, "shares_within_0.3_eV_of_the_valence_band_top_percent": {"Eu 4f": 95, "Fe 3d": 4}, "shares_within_0.3_eV_of_the_conduction_band_bottom_percent": {"Fe 3d": 73, "Eu 4f": 16, "Eu 5d": 6, "H 1s": 1, "the rest": 4}, "shares_of_the_highest_filled_state_percent": {"Eu 4f": 91, "Fe 3d": 7, "H 1s": 1}, "shares_of_the_lowest_empty_state_percent": {"Fe 3d": 63, "Eu 4f": 24, "Eu 5d": 8, "H 1s": 1, "the rest": 4}, "other_spins_edge_below_the_valence_band_top_eV": 1.49, "other_spins_edge_above_the_conduction_band_bottom_eV": 0.59, "top_and_bottom_have_opposite_spins": false}, "structure": {"cell": {"a": 7.462}, "sites": [["K", "4a", 0, 0, 0], ["Eu", "4b", 0.5, 0.5, 0.5], ["Fe", "4c", 0.25, 0.25, 0.25], ["H", "24g", 0.0361, 0.25, 0.25]], "relaxed_in": "r²SCAN", "starting_structure": "a calculated one, made by putting other elements into a structure from the Materials Project or the Crystallography Open Database and relaxing it with the learned potential PET-OMat"}, "ground_state": {"method": "r²SCAN", "program": "our DFT code", "energy_above_hull_meV_per_atom": 23, "magnetic_order": "ferrimagnetic"}, "notes_on_the_results": {"notes": ["The highest energy at which K 3p holds most of the states is −13.84 eV, and the next band begins 6.05 eV above that.", "The remaining notes are on the crystal's structure and ground state.", "A distortion to a lower symmetry shifts atoms by up to 0.05 Å, which is averaged out in the structure that is given."]}, "run_times": {"this_property": ["Our DFT code, r²SCAN single point with density of states (18 atoms, 7×7×7 k-mesh, 12×12×12 k-mesh for the density of states, spin-polarised): 2.1 min on 16 vCPUs (Intel Xeon)."]}}